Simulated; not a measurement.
{"formula": "C17H14O3", "space_group": "Cmc2_1", "property": "refractive index and optical absorption", "method": {"name": "r²SCAN+rVV10 by independent particles, moved to HSE06's gap, without excitons, local fields, phonons or spin–orbit coupling", "program": "dft", "known_error": "In our tests on three crystals of molecules or rare-gas atoms the refractive index was 6 to 9% too high, partly because their relaxed cells are denser than the measured ones."}, "notes": ["Local fields, which are strong in a molecule or a molecular ion, would lower the index most along its bonds, and can halve the birefringence, though they hardly changed a carbonate's.", "The onsets rest on HSE06's gap, which is too narrow in such crystals, and leave out excitons, which lower a real edge and so take back much of that error, or reverse it. In our two tests, that gap lay 0.3 and 0.4 eV above the measured edge of absorption.", "Coordinates of k are in the reciprocal axes of the conventional cell.", "The remaining notes are on the crystal's structure and ground state.", "In a crystal of molecules, the gap in r²SCAN+rVV10 was typically 35 to 45% narrower than by G₀W₀ in our tests."], "structure": {"cell": {"a": 29.46, "b": 5.97, "c": 6.826}, "sites": [["C", "4a", 0, 0.0192, 0], ["C", "8b", 0.0401, 0.3402, 0.419], ["C", "8b", 0.0423, 0.1214, 0.4911], ["C", "8b", 0.0786, 0.471, 0.3938], ["C", "8b", 0.0849, 0.0383, 0.5394], ["C", "8b", 0.1206, 0.385, 0.4434], ["C", "8b", 0.1243, 0.1666, 0.5157], ["C", "8b", 0.1691, 0.0642, 0.5588], ["C", "8b", 0.2097, 0.2161, 0.5681], ["H", "4a", 0, 0.1257, 0.1297], ["H", "4a", 0, 0.1375, 0.8766], ["H", "8b", 0.0751, 0.3619, 0.8339], ["H", "8b", 0.0884, 0.1308, 0.0954], ["H", "8b", 0.1503, 0.4896, 0.4251], ["H", "8b", 0.203, 0.3633, 0.6585], ["H", "8b", 0.2177, 0.2758, 0.4205], ["H", "8b", 0.2388, 0.1249, 0.6242], ["O", "4a", 0, 0.4392, 0.3653], ["O", "8b", 0.1729, 0.1382, 0.0831]], "relaxed_in": "r²SCAN+rVV10", "starting_structure": "a measured one from the Crystallography Open Database"}, "values": {"refractive_index_at_long_wavelengths": 1.84, "electronic_permittivity": 3.39, "refractive_index_at_589_nm": 1.91, "refractive_index_at_589_nm_by_polarisation": {"along a": 2.14, "along b": 1.95, "along c": 1.61}, "birefringence_at_long_wavelengths": 0.43, "birefringence_at_589_nm": 0.526, "abbe_number": 15, "onset_of_direct_absorption_at_1_per_μm_eV": 3.69, "onset_above_band_gap_eV": 0.03, "onset_of_direct_absorption_at_10_per_μm_eV": 3.73, "direct_absorption_at_589_nm_per_μm": 0, "efficiency_of_an_ideal_solar_cell_0.5_μm_thick_by_direct_absorption_percent": 0.6}, "ground_state": {"method": "r²SCAN+rVV10", "program": "dft", "energy_above_hull_meV_per_atom": 186, "magnetic_order": "none"}, "notes_on_the_results": {"notes": ["Every transition is moved up by 0.77 eV, which makes the least direct gap 3.69 eV, as in HSE06. The band gap in HSE06 is 3.66 eV, and without phonons nothing is absorbed between the two.", "The transition across r²SCAN+rVV10's least direct gap, at the zone-boundary point k = (1, 0, 0), is weak: its Kane energy 2|p|²/m is 0.71 eV, as a mean over polarisations (2.1 along a, 0.00 along b and 0.00 along c). The first transition at that point whose mean Kane energy is 1 eV or more lies 0.54 eV higher. But absorption is strong just above that gap, so the transition across the least direct gap doesn't describe the edge.", "Some polarisation reaches 1 per μm at 3.69 eV, and at 4.12 eV all of them do, a spread of 0.43 eV. By axis, it is first reached at 3.69 eV along a, 4.10 eV along b and 4.12 eV along c.", "Up to 11 eV, the mean ε₂, smoothed by 0.1 eV, has 5 peaks, of which the lowest in energy and the most prominent are 3.7 at 4.0 eV, 3.9 at 5.0 eV, 3.2 at 6.2 eV and 1.9 at 7.3 eV.", "The remaining notes are on the crystal's structure and ground state.", "Its volume ends 8% smaller than in the measured structure from which it began. The calculation leaves out thermal and zero-point expansion."]}, "run_times": {"this_property": ["HSE06 single point with band energies (68 atoms, 36 k-points, bands at 3 k-points): 41 s on 32 vCPUs (AMD EPYC).", "r²SCAN+rVV10 single point with independent-particle optics (68 atoms, 36 k-points, 253 bands, k·p interpolation between the k-points): 31 s on 16 vCPUs (AMD EPYC).", "r²SCAN+rVV10 single point with independent-particle optics (68 atoms, 36 k-points, 1 k-point for the optics, 92 empty bands): 22 s on 16 vCPUs (AMD EPYC).", "Together these used 36 vCPU-minutes."]}}